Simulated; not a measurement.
{"formula": "CsAgCoCl4", "space_group": "P2_1/m", "property": "magnetic ground state among collinear orders", "method": {"name": "r²SCAN+U+rVV10 (U = 2.3 eV on Co)", "program": "dft", "known_error": "On oxides and halides with a U in our tests, it told rightly whether a magnet has a net moment or is an antiferromagnet in 158 of 184, missed measured ordered moments by 0.3 μB on average, and gave an order to 10 of 11 that really have none. Its competing phases and elements may have used any of our builds. Put on one zero, their energies agreed within 0.13 meV per atom in nine of ten, but about one magnetic run in fifty ended in another state."}, "notes": ["The moments are spins alone, and a site's is that within a sphere whose radius is about 0.4 of its atom's shortest bond.", "A label such as Cl1 counts that element's sites, in the structure's order.", "In our tests on five chlorides and bromides, the gap in r²SCAN with a U was up to 1.5 eV too narrow."], "caution": "Some of these results are doubtful; see the notes after them.", "values": {"magnetic_order": "antiferromagnetic", "kind_of_order_is_decided_in_this_method": true, "net_moment_μB_per_formula_unit": 0.0, "site_moments_μB": {"Co": [2.55, -2.55], "Cl1": [0.04, -0.04], "Cl2": [0.05, -0.05], "Cl3": [0.05, -0.05]}, "list_of_orders": [{"order": "the ground state's order (spins opposed in half of the Co–Co pairs at 5.61 Å, half at 5.96 Å, all at 5.99 Å and half at 6.51 Å)", "energy_meV_per_magnetic_atom": -0.9}, {"order": "spins opposed in all of the Co–Co pairs at 5.61 Å, none at 5.96 Å, all at 5.99 Å and all at 6.51 Å", "energy_meV_per_magnetic_atom": -0.7}, {"order": "spins opposed in none of the Co–Co pairs at 5.61 Å, all at 5.96 Å, all at 5.99 Å and all at 6.51 Å", "energy_meV_per_magnetic_atom": -0.7}, {"order": "spins opposed in half of the Co–Co pairs at 5.61 Å, half at 5.96 Å, none at 5.99 Å and half at 6.51 Å", "energy_meV_per_magnetic_atom": -0.6}, {"order": "parallel spins", "energy_meV_per_magnetic_atom": 0}]}, "structure": {"cell": {"a": 5.992, "b": 7.109, "c": 9.255, "beta": 106.09}, "sites": [["Cs", "2e", 0.2335, 0.25, 0.4076], ["Ag", "2e", 0.6325, 0.25, 0.9831], ["Co", "2e", 0.1389, 0.25, 0.8069], ["Cl", "2e", 0.0727, 0.25, 0.0345], ["Cl", "2e", 0.8139, 0.25, 0.6121], ["Cl", "4f", 0.3665, -0.0012, 0.784]], "relaxed_in": "r²SCAN+U+rVV10 (U = 2.3 eV on Co)", "starting_structure": "a calculated one from the Alexandria database"}, "ground_state": {"method": "r²SCAN+U+rVV10", "program": "dft", "energy_above_hull_meV_per_atom": 42}, "notes_on_the_results": {"notes": ["By their coarse meshes of k-points, the list's energies can be several meV off.", "The lowest orders that were compared lie within 1 meV per magnetic atom of each other, so in this method the crystal would order only below about 10 K, if at all, unless other pairs of spins couple more strongly.", "Spins are opposed in half of the Co–Co pairs at 5.61 Å and in half at 5.96 Å. The spins form (1 1 −2) layers 1.6 to 2.0 Å apart, two up and two down.", "This is the lowest state found from 11 collinear starts. The list's distances and energies, per Co, are from rougher runs with fewer k-points, on the structure relaxed from parallel spins. With the full k-points, and relaxed only where that promised a gain, this state lies 0.9 meV per Co below parallel spins. Relaxing this order promised next to no gain, so its structure is the one to which the parallel start relaxed. The list leaves out further states, from −0.5 up.", "The electrons with a U may settle in several states, and this is the lowest that a search found in this cell."]}}